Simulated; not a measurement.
{"series": "TaH2Cp2* → TaHCp2* + H* (Cp is cyclopentadienyl, C5H5), on the clean faces of conductors", "what_changes": "the face", "about": "These values are gathered from the members' own records, and the series may have further members that aren't given here. A pair of members is compared in the methods that have both. The methods disagree on it if two put it in opposite orders, each by more than any stated margin, and it's otherwise too close to tell if one is within that margin. Signs are counted likewise. A percentage is null where the mean size is within the margin. Agreement between methods doesn't show that they're right.", "quantities": [{"quantity": "the reaction's energy, in eV", "methods_and_checks": ["Plane-wave PAW DFT. rev-vdW-DF2 made the structures and vibrations, from starts that learned potentials proposed, and r²SCAN+rVV10, optB88-vdW and RPBE are single points on those structures. optB88-vdW is close kin to rev-vdW-DF2, so their agreement shows little, and RPBE has no dispersion, so it binds large fragments too weakly. A star marks what is adsorbed. Each fragment is alone in its cell on a clean face, where a film that grows is crowded and rough. Energies are electronic, with no zero-point energy unless they say so. Against 9 binding energies of H, O and small molecules on Ru, Rh and Ir, derived from measurements, the mean absolute error was 0.33 eV (29% of the mean size) in rev-vdW-DF2, 0.49 (43%) in r²SCAN+rVV10, 0.33 (29%) in optB88-vdW and 0.29 (25%) in RPBE. In rev-vdW-DF2, all of them were too strong. RPBE's error is mostly that of NH₃ and two alkanes, which it binds too weakly or not at all. In rev-vdW-DF2, 7 differences between them of over 0.2 eV (0.61 on average) were 25% off, and 100% had the right sign. So rev-vdW-DF2 missed our pass mark (0.2 eV and 25%, with differences under 50% off and 85% right in sign). Trends between faces are barely tested. No measured case had a halogen, a precursor or a large ligand, or was on Mo or a compound. In all 26 whole reactions that were checked against tabulated enthalpies (of metal halides, carbonyls and RuO₄), all four methods put the way from the gaseous precursor to the film too far uphill, by a mean 1.6 to 1.9 eV a molecule (47% to 57% of the mean size). Their spread doesn't show this error, and how it's shared among the steps is unknown."], "members": [{"member": "TaSi₂(10-12)", "rev-vdW-DF2": 0.05, "r²SCAN+rVV10": 0.08, "optB88-vdW": 0.07, "RPBE": 0.14}, {"member": "ε-TaN(10-11)", "note": "TaH2Cp2* has a ring that lies on the slab, and holds its Ta by only one carbon, so it's well on the way to splitting. TaHCp2* has a ring that lies on the slab, and holds its Ta by only one carbon, so it's well on the way to splitting.", "rev-vdW-DF2": -0.66, "r²SCAN+rVV10": -0.67, "optB88-vdW": -0.63, "RPBE": -0.59}], "agreement": {"margin": 0.05, "all methods but RPBE": {"on_each_member's_sign": {"agree": 1, "disagree": 0, "too_close_to_tell": 1}, "on_each_pair's_order": {"agree": 1, "disagree": 0}}, "all methods": {"on_each_member's_sign": {"agree": 1, "disagree": 0, "too_close_to_tell": 1}, "on_each_pair's_order": {"agree": 1, "disagree": 0}}, "r²SCAN+rVV10 against rev-vdW-DF2": {"on_each_member's_sign": {"agree": 1, "disagree": 0, "too_close_to_tell": 1}, "on_each_pair's_order": {"agree": 1, "disagree": 0}, "mean_difference": 0.01, "mean_absolute_difference_as_percent_of_the_mean_size": 5.6, "mean_absolute_difference_in_changes_between_members_as_percent_of_their_mean_size": 5.6}, "optB88-vdW against rev-vdW-DF2": {"on_each_member's_sign": {"agree": 1, "disagree": 0, "too_close_to_tell": 1}, "on_each_pair's_order": {"agree": 1, "disagree": 0}, "mean_difference": 0.025, "mean_absolute_difference_as_percent_of_the_mean_size": 7.0, "mean_absolute_difference_in_changes_between_members_as_percent_of_their_mean_size": 1.4}, "RPBE against rev-vdW-DF2": {"on_each_member's_sign": {"agree": 1, "disagree": 0, "too_close_to_tell": 1}, "on_each_pair's_order": {"agree": 1, "disagree": 0}, "mean_difference": 0.08, "mean_absolute_difference_as_percent_of_the_mean_size": 22.5, "mean_absolute_difference_in_changes_between_members_as_percent_of_their_mean_size": 2.8}}}, {"quantity": "the barrier, as the rise from the reactants to the highest of them, the top and the products, in eV", "methods_and_checks": ["Plane-wave PAW DFT. rev-vdW-DF2 made the structures and vibrations, from starts that learned potentials proposed, and r²SCAN+rVV10, optB88-vdW and RPBE are single points on those structures. optB88-vdW is close kin to rev-vdW-DF2, so their agreement shows little, and RPBE has no dispersion, so it binds large fragments too weakly. A star marks what is adsorbed. Each fragment is alone in its cell on a clean face, where a film that grows is crowded and rough. Energies are electronic, with no zero-point energy unless they say so. Against 15 barriers of small molecules on Ru, Rh, Ir and NiAl, derived from measurements (three are those of functionals that match molecular beams, one of them RPBE), the mean absolute error was 0.41 eV (46% of the mean size) in rev-vdW-DF2, 0.50 (55%) in r²SCAN+rVV10, 0.35 (39%) in optB88-vdW and 0.16 (18%) in RPBE. On average rev-vdW-DF2 put the 7 from the gas 0.56 eV (77%) too low, the 5 splittings on the surface 0.29 eV (31%) too low and the 3 recombinations 0.28 eV (22%) too high. In rev-vdW-DF2, 29 differences between them of over 0.2 eV (0.87 on average) were 58% off, and 86% had the right sign. So rev-vdW-DF2 missed our pass mark (0.2 eV and 25%, with differences under 50% off and 85% right in sign). RPBE met it. Trends between faces are barely tested. No measured case had a halogen, a precursor or a large ligand, or was on Mo or a silicide. In all 26 whole reactions that were checked against tabulated enthalpies (of metal halides, carbonyls and RuO₄), all four methods put the way from the gaseous precursor to the film too far uphill, by a mean 1.6 to 1.9 eV a molecule (47% to 57% of the mean size). Their spread doesn't show this error, and how it's shared among the steps is unknown."], "members": [{"member": "TaSi₂(10-12)", "rev-vdW-DF2": 0.84, "r²SCAN+rVV10": 0.87, "optB88-vdW": 0.83, "RPBE": 0.81}, {"member": "ε-TaN(10-11)", "note": "TaH2Cp2* has a ring that lies on the slab, and holds its Ta by only one carbon, so it's well on the way to splitting. TaHCp2* has a ring that lies on the slab, and holds its Ta by only one carbon, so it's well on the way to splitting.", "rev-vdW-DF2": 0.25, "r²SCAN+rVV10": 0.28, "optB88-vdW": 0.28, "RPBE": 0.24}], "agreement": {"margin": 0.05, "all methods but RPBE": {"on_each_member's_sign": {"agree": 2, "disagree": 0}, "on_each_pair's_order": {"agree": 1, "disagree": 0}}, "all methods": {"on_each_member's_sign": {"agree": 2, "disagree": 0}, "on_each_pair's_order": {"agree": 1, "disagree": 0}}, "r²SCAN+rVV10 against rev-vdW-DF2": {"on_each_member's_sign": {"agree": 2, "disagree": 0}, "on_each_pair's_order": {"agree": 1, "disagree": 0}, "mean_difference": 0.03, "mean_absolute_difference_as_percent_of_the_mean_size": 5.5, "mean_absolute_difference_in_changes_between_members_as_percent_of_their_mean_size": 0.0}, "optB88-vdW against rev-vdW-DF2": {"on_each_member's_sign": {"agree": 2, "disagree": 0}, "on_each_pair's_order": {"agree": 1, "disagree": 0}, "mean_difference": 0.01, "mean_absolute_difference_as_percent_of_the_mean_size": 3.7, "mean_absolute_difference_in_changes_between_members_as_percent_of_their_mean_size": 6.8}, "RPBE against rev-vdW-DF2": {"on_each_member's_sign": {"agree": 2, "disagree": 0}, "on_each_pair's_order": {"agree": 1, "disagree": 0}, "mean_difference": -0.02, "mean_absolute_difference_as_percent_of_the_mean_size": 3.7, "mean_absolute_difference_in_changes_between_members_as_percent_of_their_mean_size": 3.4}}}]}